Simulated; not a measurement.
{"material": "amorphous SiO₂/largely crystalline HfO₂ with an oxide layer of 75% Nd and 25% Sm", "family": "dipole layers between amorphous silica and largely crystalline hafnia", "design": {"dopant": "Sm", "codopant": "Nd", "share": 75}, "added_cations_1e14_per_cm2": {"Nd": 5.44, "Sm": 1.81}, "method": "Learned potentials made this structure. NEP89 quenched the two films, and PET-MAD relaxed them, and then, with every mass set to 25 u, melted the middle of the stack at 5000 K, held it at 3200 K for 4.5 ps, cooled it to 1400 K in 9 ps and then to 100 K, and relaxed it. r²SCAN in our DFT code at 500 eV (PAW, Γ point, dipole correction) then relaxed it for up to 12 steps, towards 0.12 eV/Å. Atoms tagged 0 stayed where the potentials put them, and those tagged 2 moved as one body. The undoped stacks' and crystalline oxides' values were calculated beforehand in our DFT code, with the same PAW files. A threshold shift is the vacuum step of a blank, which is the same stack with a layer of HfO₂, less this stack's. The learned potential is poor for open 4f shells, so it melted La in place of Nd, and only the DFT relaxation tells the two apart. There Nd is trivalent, with its 4f electrons held in the core, so their levels are left out of the gap. The learned potential is poor for open 4f shells, so it melted Y in place of Sm, and only the DFT relaxation tells the two apart. There Sm is trivalent, with its 4f electrons held in the core, so their levels are left out of the gap.", "check_against_measurements": "This method missed its check: for six elements, differences between mean shifts were 0.32 V off, where 0.25 was allowed and predicting no change gives 0.44. That supports a large change's direction, and not its size. The other quantities are unchecked. No measured shift was compared for Nd. No measured shift was compared for Sm.", "limits": "There is no silicon channel, gate metal or fixed charge, and the layer was put at the interface by hand. The potentials have no explicit long-range electrostatics. PET-MAD's energies favour large dipoles more than r²SCAN's do, so it probably exaggerates differences between layers. The slab's free faces can set its gap. The melt's height is fixed by an assumed volume for each oxide, which the added thickness mostly repeats.", "note": "This is one small glass. Its step scatters from glass to glass by 0.6 to 1.2 V, depending on the layer, so only the mean of many is a prediction. A state's shares are as our DFT code divides it among the atoms, and another division would give other shares.", "caution": "Some of these results are doubtful; see the notes after them.", "zero_of_the_shifts": "The blank only adds HfO₂ to HfO₂, which should shift nothing, yet its vacuum step lies 0.26 ± 0.05 V from that of the stack with no layer, for an unknown cause. So the zero of these shifts is unsure by about that much, and those from the blank were mostly more negative than the measured ones.", "threshold_shift_of_all_cells_V": {"mean": -0.48, "standard_error": 0.07, "cells": 128, "mean_from_the_stack_with_no_layer": -0.215}, "r2SCAN": {"vacuum_step_hafnia_less_silica_eV": -2.466, "slab_gap_eV": 2.919, "highest_filled_state_shares": {"Si": 0.02, "O": 0.93, "Hf": 0.0, "Nd": 0.05, "Sm": 0.0}, "lowest_empty_state_shares": {"Si": 0.0, "O": 0.4, "Hf": 0.6, "Nd": 0.0, "Sm": 0.0}, "threshold_shift_V": 1.845, "largest_force_left_eV_per_angstrom": 0.493, "dopants": {"Nd": {"effective_coordination_number": 5.25, "oxygen_bond_angstrom": 2.361, "share_of_its_oxygens_on_Si": 0.72, "share_of_its_oxygens_on_Hf": 0.28}, "Sm": {"effective_coordination_number": 5.16, "oxygen_bond_angstrom": 2.302, "share_of_its_oxygens_on_Si": 0.73, "share_of_its_oxygens_on_Hf": 0.18}}, "Si_O_Si_bridges": 37, "oxygens_on_one_Si": 22, "O_O_bonds": 0}, "structure_from_the_learned_potentials": {"cell_angstrom": [10.5, 10.5, 30.0], "elements": "Si O O Si Si O O O O Si O O O Si O Si O Si O O O O Si O Si Si Si Si O O Si O O O Si Si Si Si O O O O Si O O O Si O O O O O O O O Si O O O O O O O O O Si O Si O Si O Si O O O Hf O O Hf O Hf Hf Hf O O Hf Hf O Hf O O O Hf O Hf O O O O O Hf Hf O O Hf O Hf O O O O O O Hf Hf O O Hf O O O O O Hf O Hf O O O Hf O Hf O O O Hf Hf O O Hf O O O O Nd Nd O O O O Nd Nd O Nd O O Nd O Sm O Sm O O O", "tags": "01111010111010101101110001110011001101001000010100111111110111100010000121221121212121122221121111212221221111211112212212112222221221121211212111111111111111111111", "positions_angstrom": [[6.169, 8.598, 8.753], [0.917, 10.148, 11.739], [9.97, 3.202, 10.008], [9.915, 0.232, 11.886], [7.356, 6.024, 12.0], [3.147, 6.063, 6.993], [3.232, 5.71, 13.378], [7.966, 6.501, 6.25], [5.425, 8.508, 10.216], [8.673, 9.841, 14.37], [8.206, 6.145, 13.385], [3.481, 0.656, 8.413], [2.664, 2.26, 12.288], [1.668, 5.991, 7.684], [7.594, 8.706, 14.876], [1.436, 3.488, 6.384], [1.682, 7.569, 11.491], [4.196, 7.233, 17.369], [7.749, 8.847, 8.944], [3.344, 3.39, 15.621], [5.174, 0.74, 10.46], [1.909, 8.558, 13.681], [9.06, 3.06, 6.73], [9.16, 4.525, 7.374], [2.323, 1.757, 8.601], [0.168, 4.249, 11.056], [4.638, 5.196, 12.845], [0.772, 7.092, 10.267], [2.502, 4.258, 5.371], [5.231, 5.897, 5.593], [8.692, 7.78, 9.706], [7.501, 4.517, 11.468], [0.892, 1.212, 9.122], [1.892, 6.64, 9.163], [4.971, 9.765, 11.221], [0.283, 5.622, 16.5], [6.396, 6.218, 6.737], [2.019, 9.049, 12.162], [6.425, 4.864, 7.674], [9.197, 1.808, 7.763], [3.393, 9.537, 11.527], [5.918, 7.503, 7.593], [6.14, 3.351, 7.097], [2.119, 2.193, 7.048], [5.834, 2.175, 8.167], [3.083, 2.782, 9.619], [3.899, 4.96, 6.021], [5.697, 9.838, 12.639], [10.445, 3.09, 5.79], [4.702, 3.563, 6.348], [5.674, 4.018, 16.879], [1.791, 4.377, 11.03], [10.356, 5.831, 10.738], [10.316, 4.087, 12.621], [5.758, 6.288, 12.391], [3.038, 3.323, 11.166], [4.387, 4.131, 11.612], [9.256, 0.706, 10.404], [7.493, 2.953, 6.215], [5.423, 4.476, 14.17], [7.838, 7.132, 10.895], [10.186, 8.311, 10.113], [5.598, 7.019, 16.642], [9.209, 6.753, 8.581], [0.376, 6.528, 6.763], [5.028, 0.92, 8.832], [9.022, 9.655, 12.75], [9.854, 1.72, 9.246], [5.696, 10.062, 8.332], [9.309, 6.097, 7.133], [1.32, 4.409, 7.744], [4.926, 3.553, 15.438], [7.365, 10.137, 22.811], [7.44, 8.688, 19.041], [2.111, 2.401, 24.577], [5.615, 3.773, 23.101], [4.34, 8.323, 18.695], [0.164, 0.775, 19.044], [3.867, 6.356, 24.204], [2.205, 8.717, 20.903], [2.115, 3.771, 23.104], [5.74, 9.998, 19.022], [9.114, 9.023, 23.104], [5.707, 0.937, 20.601], [5.617, 5.211, 24.628], [7.38, 2.082, 20.505], [0.427, 7.414, 20.564], [7.363, 7.611, 22.62], [0.367, 6.358, 24.204], [0.362, 7.61, 22.62], [9.114, 7.652, 24.577], [5.6, 8.673, 20.926], [1.858, 10.11, 19.347], [5.616, 10.461, 24.627], [2.19, 4.654, 19.142], [3.81, 0.427, 19.2], [9.324, 6.228, 20.329], [9.061, 3.519, 20.919], [2.112, 7.651, 24.579], [0.246, 8.704, 19.076], [2.114, 9.022, 23.105], [7.366, 6.358, 24.203], [3.859, 7.61, 22.621], [3.758, 3.275, 18.909], [0.365, 1.108, 24.202], [0.365, 10.136, 22.814], [0.301, 2.209, 20.534], [9.283, 5.272, 17.15], [7.447, 3.334, 18.837], [2.115, 6.222, 20.43], [0.361, 2.36, 22.618], [1.173, 5.782, 17.861], [0.36, 3.603, 19.015], [9.012, 4.686, 19.068], [7.298, 7.286, 20.452], [9.115, 10.461, 24.627], [3.858, 2.36, 22.618], [5.638, 4.603, 18.969], [0.366, 4.887, 22.814], [2.115, 10.46, 24.628], [2.114, 3.558, 20.952], [5.612, 2.403, 24.573], [5.508, 6.11, 20.593], [3.961, 7.343, 20.48], [2.118, 5.21, 24.629], [3.865, 1.109, 24.202], [9.112, 2.403, 24.573], [3.865, 4.886, 22.814], [5.612, 7.652, 24.575], [9.115, 3.774, 23.102], [9.947, 10.052, 15.319], [7.366, 1.109, 24.2], [3.864, 10.136, 22.814], [9.062, 0.942, 20.936], [3.95, 5.89, 18.484], [5.614, 9.024, 23.103], [3.877, 2.01, 20.54], [7.36, 2.362, 22.617], [5.629, 3.477, 20.787], [9.09, 10.003, 19.499], [9.116, 5.211, 24.627], [9.096, 8.67, 21.04], [7.366, 4.888, 22.812], [2.017, 1.077, 20.783], [7.54, 2.068, 16.536], [3.544, 1.328, 16.851], [7.563, 0.713, 18.857], [9.974, 1.54, 12.82], [5.597, 10.491, 17.085], [0.148, 7.017, 15.661], [8.084, 3.016, 13.008], [1.417, 2.346, 14.101], [7.263, 5.848, 18.93], [1.062, 6.131, 13.555], [5.502, 2.009, 15.256], [7.714, 0.706, 14.532], [7.504, 6.206, 15.515], [2.979, 7.642, 16.471], [5.822, 10.07, 14.703], [8.04, 3.658, 15.168], [1.398, 9.072, 15.717], [2.047, 10.188, 17.456], [2.517, 0.556, 15.03], [0.753, 4.526, 15.416]]}, "structure_after_r2SCAN": {"cell_angstrom": [10.5, 10.5, 30.0], "elements": "Si O O Si Si O O O O Si O O O Si O Si O Si O O O O Si O Si Si Si Si O O Si O O O Si Si Si Si O O O O Si O O O Si O O O O O O O O Si O O O O O O O O O Si O Si O Si O Si O O O Hf O O Hf O Hf Hf Hf O O Hf Hf O Hf O O O Hf O Hf O O O O O Hf Hf O O Hf O Hf O O O O O O Hf Hf O O Hf O O O O O Hf O Hf O O O Hf O Hf O O O Hf Hf O O Hf O O O O Nd Nd O O O O Nd Nd O Nd O O Nd O Sm O Sm O O O", "tags": "01111010111010101101110001110011001101001000010100111111110111100010000121221121212121122221121111212221221111211112212212112222221221121211212111111111111111111111", "positions_angstrom": [[6.169, 8.598, 8.753], [0.871, 10.294, 11.772], [9.997, 3.24, 9.947], [9.849, 0.305, 11.95], [7.309, 5.979, 11.841], [3.147, 6.063, 6.993], [3.258, 5.786, 13.281], [7.966, 6.501, 6.25], [5.407, 8.47, 10.188], [8.475, 9.587, 14.313], [8.113, 5.783, 13.254], [3.481, 0.656, 8.413], [2.649, 2.394, 12.258], [1.668, 5.991, 7.684], [7.668, 8.207, 14.67], [1.436, 3.488, 6.384], [1.608, 7.685, 11.45], [4.212, 7.3, 17.083], [7.749, 8.847, 8.944], [3.325, 3.545, 15.616], [5.206, 0.723, 10.458], [2.084, 8.701, 13.573], [9.06, 3.06, 6.73], [9.16, 4.525, 7.374], [2.323, 1.757, 8.601], [0.21, 4.321, 10.93], [4.641, 5.25, 12.722], [0.76, 7.18, 10.194], [2.502, 4.258, 5.371], [5.231, 5.897, 5.593], [8.709, 7.806, 9.685], [7.404, 4.535, 11.174], [0.892, 1.212, 9.122], [1.892, 6.64, 9.163], [4.893, 9.735, 11.15], [0.326, 5.698, 16.195], [6.396, 6.218, 6.737], [2.008, 9.187, 12.051], [6.425, 4.864, 7.674], [9.197, 1.808, 7.763], [3.277, 9.641, 11.22], [5.918, 7.503, 7.593], [6.14, 3.351, 7.097], [2.119, 2.193, 7.048], [5.834, 2.175, 8.167], [3.096, 2.801, 9.578], [3.899, 4.96, 6.021], [5.433, 9.605, 12.63], [10.445, 3.09, 5.79], [4.702, 3.563, 6.348], [5.698, 4.489, 16.638], [1.823, 4.469, 10.911], [10.375, 5.917, 10.725], [10.364, 4.136, 12.494], [5.747, 6.355, 12.268], [3.048, 3.392, 11.094], [4.399, 4.209, 11.488], [9.23, 0.779, 10.455], [7.493, 2.953, 6.215], [5.429, 4.54, 14.042], [7.92, 7.179, 10.929], [10.194, 8.401, 10.012], [5.638, 7.206, 16.347], [9.209, 6.753, 8.581], [0.376, 6.528, 6.763], [5.028, 0.92, 8.832], [9.054, 9.601, 12.751], [9.854, 1.72, 9.246], [5.696, 10.062, 8.332], [9.309, 6.097, 7.133], [1.32, 4.409, 7.744], [4.905, 3.74, 15.383], [7.423, 10.139, 22.482], [7.488, 8.717, 18.737], [2.169, 2.404, 24.247], [5.673, 3.775, 22.772], [4.355, 8.371, 18.417], [0.257, 0.804, 18.695], [3.925, 6.359, 23.875], [2.254, 8.722, 20.603], [2.173, 3.774, 22.774], [5.76, 10.018, 18.742], [9.172, 9.026, 22.774], [5.778, 0.956, 20.316], [5.676, 5.214, 24.298], [7.431, 2.097, 20.168], [0.468, 7.417, 20.224], [7.422, 7.614, 22.29], [0.425, 6.36, 23.875], [0.42, 7.612, 22.29], [9.173, 7.655, 24.248], [5.643, 8.692, 20.61], [1.934, 10.128, 19.074], [5.675, 10.464, 24.297], [2.248, 4.683, 18.769], [3.879, 0.526, 18.908], [9.374, 6.234, 20.002], [9.109, 3.527, 20.594], [2.17, 7.654, 24.25], [0.311, 8.719, 18.74], [2.172, 9.024, 22.776], [7.425, 6.36, 23.874], [3.918, 7.612, 22.291], [3.863, 3.325, 18.575], [0.423, 1.111, 23.872], [0.423, 10.138, 22.484], [0.373, 2.229, 20.189], [9.353, 5.362, 16.879], [7.447, 3.353, 18.513], [2.146, 6.232, 20.09], [0.419, 2.362, 22.288], [1.274, 5.834, 17.508], [0.408, 3.659, 18.7], [9.025, 4.672, 18.752], [7.372, 7.312, 20.122], [9.173, 10.464, 24.298], [3.916, 2.362, 22.289], [5.698, 4.658, 18.698], [0.425, 4.89, 22.485], [2.174, 10.463, 24.298], [2.188, 3.584, 20.61], [5.67, 2.405, 24.243], [5.57, 6.139, 20.289], [4.002, 7.344, 20.165], [2.176, 5.212, 24.299], [3.923, 1.111, 23.873], [9.17, 2.405, 24.244], [3.923, 4.889, 22.484], [5.671, 7.655, 24.246], [9.173, 3.776, 22.772], [9.552, 10.007, 15.462], [7.424, 1.112, 23.871], [3.922, 10.138, 22.484], [9.127, 0.951, 20.57], [3.987, 5.983, 18.2], [5.672, 9.026, 22.774], [3.941, 2.07, 20.217], [7.418, 2.364, 22.287], [5.685, 3.491, 20.521], [9.156, 10.023, 19.13], [9.174, 5.214, 24.298], [9.165, 8.698, 20.7], [7.424, 4.891, 22.482], [2.078, 1.116, 20.495], [7.53, 1.631, 16.147], [3.59, 1.355, 16.546], [7.6, 0.73, 18.504], [9.826, 1.582, 12.932], [5.555, 10.406, 16.802], [0.182, 7.069, 15.342], [8.167, 3.252, 12.844], [1.301, 2.583, 13.98], [7.323, 5.894, 18.603], [1.122, 6.251, 13.322], [5.469, 2.219, 15.367], [7.283, 0.208, 14.428], [7.471, 5.883, 15.432], [3.077, 7.701, 16.079], [5.59, 9.076, 14.742], [8.058, 3.5, 15.084], [1.234, 9.198, 15.559], [2.312, 10.049, 17.249], [2.091, 0.804, 15.005], [0.755, 4.601, 15.109]]}, "notes_on_the_results": {"known_limit": "Where our DFT code holds a lanthanide's 4f shell in the core, it uses pslibrary's PAW files with an added f projector. That projector was set by agreement with VASP, so a repeat in VASP isn't wholly independent. "}, "run_times": ["melt and quench of 2 cells with the learned potential PET-MAD, 64 runs (164 atoms): 2,916 to 4,838 s each on 4 vCPUs (AMD EPYC, Intel Xeon).", "r²SCAN relaxation in our DFT code, 128 runs (164 atoms): 154 to 1,115 s each on 16 vCPUs (AMD EPYC, Intel Xeon).", "HSE06 single point in our DFT code, 4 runs (164 atoms): 474 to 1,267 s each on 16 vCPUs (AMD EPYC, Intel Xeon)."]}